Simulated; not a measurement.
{"formula": "HoAgSn", "space_group": "P6_3mc", "property": "surface energy and work function", "of": {"face": "(1 0 -1 2)", "terminations": ["Ag, with Sn at 0.54 Å and 2 Ho at 0.83 Å beneath it as cut", "Sn, with Ag at 0.54 Å and 2 Ho at 0.61 Å beneath it as cut"]}, "method": {"name": "r²SCAN on a slab", "program": "our DFT code", "known_error": "In our r²SCAN tests, work functions were 0.2 eV too low on average and up to 0.7 (37 faces of 16 crystals), and five elements' mean surface energies within 21% of measurement; compounds' are untested."}, "notes": ["The surface stress is rough: in our test on one face of a metal, it went from 0.8 to 1.9 N/m with the mesh and the thickness.", "The cut breaks 11.7 Ho–Ag (3.02 to 3.59 Å), 11.7 Ho–Sn (3.16 to 3.40 Å), 7.8 Ag–Sn (2.80 to 2.97 Å) and 3.9 Ho–Ho (3.69 Å) bonds per nm², for the two new faces together.", "The slab's two sides differ, so its energy and stress are their means, and any pair of numbers is in the order of the terminations.", "The slab is bare and stoichiometric. A learned potential (PET-OMat) chose its cut and starting positions, from which r²SCAN relaxed it, with its middle held. A reconstruction may have been missed, and no other thickness was tried.", "The values leave out spin–orbit coupling.", "The remaining notes are on the crystal's structure and ground state.", "Ho is calculated as trivalent, with its 4f electrons held in the core, so their moment and levels are left out. Its PAW file is pslibrary's, regenerated with an added f projector that was set by agreement with VASP.", "The ground state's values with spin–orbit coupling are our DFT code's without it, plus the changes that VASP finds in r²SCAN, since our DFT code can't add it with our PAW files that hold 4f electrons in the core."], "caution": "Some of these results are doubtful; see the notes after them.", "values": {"mean_surface_energy_J_per_m2": 1.16, "work_function_eV": [3.86, 4.06], "mean_tensile_surface_stress_averaged_over_directions_N_per_m": 1.0, "outer_atoms_move_out_from_slab_middle_A": [{"Ag": -0.64}, {"Sn": 0.0}]}, "structure": {"cell": {"a": 4.684, "c": 7.384}, "sites": [["Ho", "2a", 0, 0, 0], ["Ag", "2b", "1/3", "2/3", 0.1812], ["Sn", "2b", "1/3", "2/3", 0.7793]], "relaxed_in": "r²SCAN", "starting_structure": "a calculated one from the Materials Project", "slab": {"atoms": 30, "thickness_A": 13.7, "surface_cell": {"a": 4.68, "b": 10.97, "gamma": 90.0}}}, "ground_state": {"method": "r²SCAN", "program": "our DFT code", "energy_above_hull_meV_per_atom": 0, "magnetic_order_without_4f_moments": "none"}, "notes_on_the_results": {"notes": ["Relaxing moves Ag atoms by up to 1.0 Å, so the values are of a face that has rearranged, and may no longer end as it was cut.", "Another cut of this face gives 1.18 J/m², as the mean of its two sides.", "The remaining notes are on the crystal's structure and ground state.", "Learned potentials relaxed some other structures of this formula and put them higher, and DFT didn't calculate them, so one may still be lower."]}, "run_times": {"this_property": ["The learned potential PET-OMat, first guess at the structure, which DFT may not use (6 atoms): 12 s on 4 vCPUs (AMD EPYC).", "The learned potential PET-OMat, screening and relaxations of candidate slabs, 3 runs (at most 112 atoms): from 24 s (1 face) to 4.0 min (12 faces) on 16 vCPUs (AMD EPYC), summing to 5.4 min.", "Our DFT code, r²SCAN relaxation in a fixed cell, 6 runs (cell with vacuum): from 15 s (12 atoms, 64 k-points, 4 steps) to 5.0 min (60 atoms, 16 k-points, 6 steps) on 16 vCPUs (AMD EPYC), summing to 11 min.", "Our DFT code, r²SCAN single point, 7 runs: from 34 s (12 atoms, 756 k-points) to 4.2 min (60 atoms, 30 k-points, cell with vacuum) on 16 vCPUs, summing to 11 min.", "Our DFT code, r²SCAN single point, 4 runs: from 21 s (6 atoms, 1,296 k-points) to 85 s (6 atoms, 1,536 k-points) on 4 vCPUs (AMD EPYC), summing to 3.8 min.", "Together these used 7.4 vCPU-hours.", "These runs were for 6 cuts of its faces together."]}}